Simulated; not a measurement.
{"material": "amorphous Fe₅₀Ta₅₀", "nominal_atomic_percent": {"Fe": 50.0, "Ta": 50.0}, "how_its_cells_were_made": "The learned potential PET-OMat-S 1.0 cooled 4 melts of about 100 atoms (starting temperature 2200 to 2400 K) at 17 to 19 K/ps, with its pressure corrected to DFT's, to 45% of their starting temperature, and then to 300 K in a few ps. VASP, in r²SCAN at one k-point, with collinear spin from a ferromagnetic start, then relaxed each glass's atoms and volume at 0 K. So fast a quench leaves more disorder than a real glass has, and the composition may really crystallise or unmix.", "cell": "Number 2 of 4. One cell's values scatter about the glass's.", "atoms_in_the_cell": {"Fe": 50, "Ta": 50}, "structure": {"method": "A learned potential's quench, relaxed in r²SCAN by VASP.", "cubic_cell_side_angstrom": 11.409, "positions_angstrom": {"Fe": [[1.67, 4.04, 0.32], [9.24, 4.69, 6.52], [2.54, 0.78, 2.51], [8.97, 6.42, 8.35], [9.78, 3.83, 3.42], [1.52, 8.81, 6.06], [5.9, 8.17, 5.27], [6.73, 10.49, 1.91], [9.13, 3.94, 9.05], [7.81, 7.98, 0.89], [4.38, 10.08, 5.55], [6.24, 9.5, 11.27], [1.39, 3.3, 7.77], [7.74, 7.0, 6.31], [7.37, 1.05, 0.42], [5.28, 2.51, 8.58], [10.79, 5.17, 11.06], [3.71, 2.61, 1.04], [7.57, 3.17, 2.86], [2.79, 10.62, 7.24], [2.36, 7.18, 2.14], [5.29, 3.23, 6.26], [3.78, 8.32, 7.02], [9.3, 8.77, 7.74], [1.8, 5.13, 9.6], [7.14, 3.0, 9.96], [9.69, 6.32, 4.23], [2.45, 9.83, 10.16], [1.43, 1.14, 6.33], [4.92, 4.46, 10.17], [10.39, 0.8, 0.0], [0.22, 9.88, 11.14], [6.0, 7.41, 7.91], [4.3, 10.52, 3.16], [6.67, 9.48, 7.02], [9.06, 1.53, 9.5], [8.68, 9.17, 5.5], [5.01, 6.43, 3.57], [10.7, 9.27, 4.26], [3.72, 4.33, 7.96], [8.82, 9.82, 2.95], [3.86, 0.43, 9.34], [9.13, 2.44, 5.15], [2.75, 5.6, 3.95], [3.74, 8.27, 11.35], [9.76, 0.04, 4.76], [6.76, 1.9, 4.83], [5.28, 1.86, 10.91], [3.33, 1.8, 7.42], [6.49, 6.04, 1.9]], "Ta": [[4.76, 5.89, 6.03], [3.68, 5.48, 1.1], [6.71, 10.75, 4.45], [3.88, 1.23, 4.68], [8.4, 11.4, 6.99], [8.9, 5.6, 1.86], [7.41, 4.81, 4.8], [5.11, 8.41, 2.0], [10.61, 7.25, 6.41], [2.78, 3.63, 5.65], [10.59, 8.11, 1.78], [1.38, 7.2, 11.12], [4.97, 3.91, 3.59], [3.42, 8.11, 4.43], [7.65, 7.66, 3.5], [0.01, 2.8, 10.07], [9.02, 3.12, 0.33], [10.1, 7.76, 10.4], [0.14, 4.59, 5.12], [6.2, 3.89, 0.85], [11.17, 5.13, 8.23], [1.77, 10.61, 4.39], [6.81, 0.24, 9.45], [8.92, 10.21, 0.37], [6.56, 5.02, 8.11], [11.31, 2.61, 1.72], [7.66, 8.72, 9.46], [1.69, 0.73, 0.18], [7.6, 2.59, 7.31], [10.07, 10.58, 9.23], [0.94, 8.49, 8.55], [11.22, 11.02, 2.26], [8.01, 5.62, 10.6], [1.19, 0.49, 8.83], [4.78, 9.48, 9.07], [5.71, 6.92, 10.88], [2.32, 3.3, 2.91], [2.15, 9.53, 1.62], [5.45, 0.45, 6.98], [0.31, 1.72, 4.28], [1.97, 6.21, 6.7], [5.65, 1.36, 2.39], [8.83, 1.09, 2.64], [3.65, 6.67, 9.03], [11.16, 10.44, 6.63], [0.79, 7.32, 4.12], [0.42, 5.47, 2.1], [2.93, 2.75, 9.89], [10.55, 2.06, 7.25], [4.36, 11.02, 0.4]]}}, "density": {"method": "The volume that VASP's r²SCAN gave after the learned potential's quench.", "known_error": "Against 31 measured amorphous metals it was 3% high on average, and its root-mean-square error in a change was 9%.", "g_per_cm3": 13.2}}